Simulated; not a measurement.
{"formula": "C8H16CuIN4S2", "space_group": "C2/c", "property": "band gap", "method": {"name": "HSE06, without phonons or spin–orbit coupling, but for the values that name the coupling", "program": "dft", "known_error": "In our tests on crystals of molecules or rare-gas atoms, HSE06's gap was 2 to 4.6 eV narrower than our G₀W₀'s and 3.8 narrower than one measured band gap, though 0.3 above one edge of absorption."}, "notes": ["HSE06's band edges were sought on its k-mesh, at points where the ground state's bands lie at or near their edges, and where its own levels pointed to a narrower gap. So a place that symmetry doesn't fix is usually taken from those bands, and is only rough.", "The change that spin–orbit coupling makes to the gap is from HSE06 made self-consistent with it.", "Coordinates of k are in the reciprocal axes of the conventional cell.", "The remaining notes are on the crystal's structure and ground state.", "r²SCAN binds monovalent Cu in halides too weakly against divalent Cu and the metal, by 0.3 to 0.5 eV for each Cu atom in our tests against measurement. So it makes the real CuCl, CuBr and CuI unstable, and halides with less Cu too stable."], "structure": {"cell": {"a": 13.69, "b": 7.199, "c": 14.495, "beta": 108.79}, "sites": [["N", "8f", 0.0965, 0.2066, 0.4872], ["N", "8f", 0.1747, 0.4498, 0.5699], ["H", "8f", 0.0701, 0.1311, 0.4248], ["H", "8f", 0.1133, 0.0356, 0.6101], ["H", "8f", 0.1424, 0.3202, 0.1432], ["H", "8f", 0.1465, 0.3277, 0.6905], ["H", "8f", 0.1709, 0.2718, 0.0342], ["H", "8f", 0.2248, 0.0512, 0.5726], ["H", "8f", 0.2249, 0.2007, 0.313], ["H", "8f", 0.2276, 0.1631, 0.8586], ["Cu", "4e", 0, 0.3637, 0.25], ["C", "8f", 0.1132, 0.3889, 0.483], ["C", "8f", 0.159, 0.1277, 0.5805], ["C", "8f", 0.1913, 0.3584, 0.0992], ["C", "8f", 0.1935, 0.3023, 0.6431], ["S", "8f", 0.0662, 0.4719, 0.883], ["I", "4e", 0, 0.0087, 0.25]], "relaxed_in": "r²SCAN+rVV10", "starting_structure": "a measured one from the Crystallography Open Database"}, "values": {"band_gap_eV": 4.38, "gap_type": "indirect, but nearly direct", "valence_top_at": "near k = (0, 0.47, 0)", "conduction_bottom_at": "zone-boundary point k = (0.5, 0.5, 0)", "least_direct_gap_eV": 4.39, "least_direct_gap_at": "zone-boundary point k = (0.5, 0.5, 0)", "band_gap_with_spin_orbit_eV": 4.34, "gap_type_with_spin_orbit": "direct, or nearly so", "least_direct_gap_with_spin_orbit_eV": 4.34}, "ground_state": {"method": "r²SCAN+rVV10", "program": "dft", "energy_above_hull_meV_per_atom": 149, "band_gap_eV": 3.27, "band_gap_with_spin_orbit_eV": 3.24, "magnetic_order": "none"}, "notes_on_the_results": {"notes": ["At their nearest, the two edges' k-points lie 0.24 Å⁻¹ apart."]}, "run_times": {"this_property": ["HSE06 single point with band energies (64 atoms, 15 k-points, bands at 8 k-points): 42 s on 32 vCPUs (Intel Xeon).", "HSE06 single point with band energies (64 atoms, 9 k-points, bands at 2 k-points): 1.8 min on 16 vCPUs (Intel Xeon).", "HSE06+SOC single point with band energies (64 atoms, 9 k-points, bands at 2 k-points): 3.0 min on 32 vCPUs (Intel Xeon).", "Together these used 2.4 vCPU-hours."]}}